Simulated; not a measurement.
{"material": "A free film of anatase (I4₁/amd) TiO2 with (101) faces, 4 layers of cations thick, in a 2×1 cell, at its crystal's own lattice, with 1 × (H2O taken up) on each face of the cell", "series": ["A free film of anatase (I4₁/amd) TiO2 with (101) faces, 4 layers of cations thick, in a 2×1 cell, at its crystal's own lattice, with n × (H2O taken up) on each face of the cell. What changes is the number n.", "A free film of anatase (I4₁/amd) TiO2 with (101) faces, 4 layers of cations thick, in a 2×1 cell, at its crystal's own lattice, with both faces ended alike. What changes is the ending."], "method": "Plane-wave PAW DFT in VASP 6.6.1, with static nuclei and a 600 eV cutoff, on a neutral periodic film of Ti16O34H4 with 14 Å of vacuum and a dipole correction. It was cut from the crystal's r²SCAN+rVV10 structure (indexed on a cell of 3.775, 3.775 and 9.530 Å at 90.0°, 90.0° and 90.0°), with a face of 7.549 × 5.462 Å at 69.8°. Energies are on a 1×3 k-mesh that is shifted off Γ. Levels are on a 2×2 one with Γ, which can miss a band's edge, and so are HSE06's energies, as differences from r²SCAN+rVV10's. One-shot HSE06 is HSE06's energy and levels on r²SCAN+rVV10's orbitals, without self-consistency. There is no vibrational energy, substrate or electrode. The learned potential PET-MAD, with an electrostatic term of ours, relaxed 658 arrangements of a face on 2 cuts of the crystal, with the inside held, and then 62 whole films. With its steps, r²SCAN+rVV10 relaxed 2 structures, and this is the lowest that keeps the phase. The others ended +0.22 eV from it. No larger cell was searched, and no other phase unless the film fell into it. Its cations were cut only as they can be in the face's smallest cell. Every atom was free, with no symmetry. The other functionals' values are single points on that structure and on its crystal's. By our own marks, a film keeps its phase if at most a twentieth of its middle layers' bonds break, as few are new, and as vectors they lie within 0.35 Å of the crystal's on average. A bond that moves by over 1.2 Å counts as broken.", "known_errors": ["r²SCAN+rVV10's adsorption energies of water, with no vibrations, against 10 heats measured on oxides' powders: 39% off on average (our mark is 25%), and 10 are too large in size; the changes between them are 59% off (mark 50%), and 26 of 33 go the right way. This missed our marks.", "r²SCAN+rVV10's adsorption energies of water and ammonia, with no vibrations, against 6 from thermal desorption off single faces of TiO2 and MgO: 24% off on average (our mark is 25%), and 5 are too large in size; the changes between them are 40% off (mark 50%), and 6 of 6 go the right way. This met our marks.", "r²SCAN+rVV10's surface energies with water, against 7 measured on powders: 62% off on average (our mark is 25%), and 0 are too large in size; the changes between them are 92% off (mark 50%), and 13 of 17 go the right way. This missed our marks.", "The crystals' ionisation energies in HSE06, one-shot or self-consistent, against 9 from photoemission on oxides and GaN: 7% off on average (our mark is 10%), and 3 are too large in size; the changes between them are 71% off (mark 50%), and 24 of 27 go the right way. This missed our marks.", "A search with twice the effort, from another seed, found a lower form, by over 0.02 J/m², in 3 of 34 films with an ending or moved ions that keep their phase. The largest gain was 0.09 J/m², or 8% of their mean surface energy.", "The records give the forms so found, but a film with no such start may have missed as much.", "With hydrogen on the faces, the levels depend on which of several nearly tied arrangements is lowest. In 33 of our first 94 watered films with several forms, those within 0.1 eV of each other differed by over 0.5 eV in the vacuum's step, and by up to 1.9 eV, or 30% of an ionisation energy.", "In PBEsol, Quantum ESPRESSO's energies for each area differ from VASP's by 1.1% on average, in 82 of our bare films.", "On average over the 83 of our bare TiO2 films that had both, one-shot HSE06 differs from self-consistent HSE06 by 1.2% in the energy for each area, -0.04 eV (-0.4%) in the ionisation energy and +0.40 eV (+10.1%) in the gap.", "All these functionals put the anatase, brookite and α-PbO₂-type crystals under rutile, but calorimetry has the first two 27 and 7 meV per cation over it (Ranade et al., 2002), so comparisons of TiO2's phases are biased against rutile."], "thickness_at_the_crystal's_density_nm": 1.4, "r²SCAN+rVV10_phase": "Of the 60 bonds that its middle has as cut, it has broken 0, and it has made 0 new. As vectors they lie 0.10 Å from the crystal's. The coordination there is 5.9. So it keeps its phase.", "energies": {"about": "The film's energy over that of its crystal and the gases, for the area of its two faces, so it's their mean. The cell takes up 2 H2O, as free molecules at 0 K.", "surface_energy_J_per_m2": {"r²SCAN+rVV10": 0.415, "r²SCAN": 0.291, "PBEsol": 0.234, "LDA": 0.309, "one-shot HSE06": 0.278, "spread_as_percent_of_the_main_value": 44}, "the_compound's_usual_phase": "rutile (P4₂/mnm)", "the_film's_energy_over_that_phase's_crystal_and_the_gases_meV_per_cation": {"r²SCAN+rVV10": 121.0, "r²SCAN": 45.4, "PBEsol": 7.2, "LDA": 57.4, "one-shot HSE06": -6.5}, "its_own_crystal's_part_of_that_meV_per_cation": {"r²SCAN+rVV10": -4.3, "r²SCAN": -42.5, "PBEsol": -63.4, "LDA": -35.8, "one-shot HSE06": -90.5}, "coverage": "2.58 × (H2O taken up) per nm²", "energy_of_the_change_from_the_bare_film_eV": {"for": "each (H2O taken up)", "r²SCAN+rVV10": -1.036, "r²SCAN": -0.907, "PBEsol": -0.846, "LDA": -1.142, "one-shot HSE06": -0.717, "methods_agree_on_the_sign": "yes"}}, "r²SCAN+rVV10_stress": {"about": "The film's stress beyond its crystal's, as the mean of its two faces. It's positive where a face would shrink, and x is along the cell's first axis.", "surface_stress_N_per_m": {"xx": 2.68, "yy": 2.04, "xy": 0.01}}, "levels_eV": {"the_top's_vacuum_over_the_bottom's": {"r²SCAN+rVV10": 0.0, "r²SCAN": 0.0, "PBEsol": 0.0, "LDA": 0.0}, "about_the_edges": "Against the vacuum beside each face. The film's own edges are its last filled and first empty levels, wherever in the film they lie. The crystal's edges are those of the bulk, placed by the mean potential at the middle layers' cations, so they leave out surface states and confinement.", "the_film's_own_edges": {"r²SCAN+rVV10": {"top": {"ionisation_energy": 7.13, "electron_affinity": 4.45}, "bottom": {"ionisation_energy": 7.14, "electron_affinity": 4.46}, "gap": 2.68}, "one-shot HSE06": {"top": {"ionisation_energy": 7.83, "electron_affinity": 3.62}, "bottom": {"ionisation_energy": 7.83, "electron_affinity": 3.63}, "gap": 4.21}}, "the_crystal's_edges": {"r²SCAN+rVV10": {"top": {"ionisation_energy": 7.19, "electron_affinity": 4.65}, "bottom": {"ionisation_energy": 7.19, "electron_affinity": 4.65}, "gap": 2.54}, "one-shot HSE06": {"top": {"ionisation_energy": 7.89, "electron_affinity": 3.83}, "bottom": {"ionisation_energy": 7.89, "electron_affinity": 3.83}, "gap": 4.06}}, "change_in_the_crystal's_ionisation_energy_from_the_bare_film_as_the_faces'_mean": {"r²SCAN+rVV10": -0.55, "one-shot HSE06": -0.55, "methods_agree_on_the_sign": "yes"}}, "r²SCAN+rVV10_structure": {"about": "Coordinations are Hoppe's effective ones, with their weighted bond lengths. An anion's charge is Bader's, with its hydrogens'. A face's anions are those down to 1.2 Å under its outer layer of cations.", "space_group_within_0.05_A": "P-1", "its_cut_leaves_two_like_faces": true, "the_crystal": {"coordination": 6.0, "bond_A": 1.945, "bader_charge_e": 2.36, "anions": ["8 O on 3 cations at 1.95 Å, -1.18 e"]}, "layers_of_cations_from_the_top": {"coordination": [5.3, 5.9, 5.9, 5.3], "bond_A": [1.933, 1.943, 1.943, 1.933], "bader_charge_e": [2.32, 2.36, 2.36, 2.32]}, "spacings_between_them_A": [3.525, 3.497, 3.525], "their_changes_from_the_crystal's_percent": [0.4, -0.3, 0.4], "each_face's_anions_and_any_foreign_ones_inside": {"top": ["2 O on 2 cations at 1.85 Å, -1.08 e", "5 O on 3 cations at 1.97 Å, -1.20 e", "1 OH2 on 1 cation at 2.26 Å, +0.04 e"], "bottom": ["2 O on 2 cations at 1.85 Å, -1.08 e", "5 O on 3 cations at 1.97 Å, -1.20 e", "1 OH2 on 1 cation at 2.26 Å, +0.04 e"]}, "cell_A": [[7.549, 0.0, 0.0], [1.887, 5.125, 0.0], [0.0, 0.0, 29.2]], "fractional_positions": {"O": "0.6772 0.2979 0.7605; 0.5461 0.8591 0.7207; 0.0283 0.8543 0.7187; 0.3898 0.4368 0.6978; 0.8949 0.4330 0.6968; 0.2135 0.1527 0.6711; 0.7108 0.1589 0.6677; 0.5696 0.7149 0.6403; 0.0755 0.7147 0.6377; 0.4603 0.1481 0.6007; 0.9677 0.1479 0.6003; 0.8193 0.7248 0.5700; 0.3203 0.7246 0.5692; 0.6426 0.4328 0.5510; 0.1421 0.4364 0.5498; 0.4990 0.0077 0.5196; 0.9988 0.0087 0.5190; 0.8918 0.4364 0.4810; 0.3915 0.4375 0.4804; 0.7484 0.0088 0.4502; 0.2479 0.0124 0.4490; 0.5702 0.7204 0.4308; 0.0712 0.7204 0.4300; 0.9227 0.2973 0.3996; 0.4301 0.2971 0.3993; 0.8150 0.7305 0.3623; 0.3208 0.7303 0.3597; 0.1795 0.2864 0.3323; 0.6769 0.2925 0.3289; 0.9954 0.0121 0.3032; 0.5005 0.0084 0.3022; 0.8618 0.5910 0.2812; 0.3442 0.5861 0.2793; 0.2132 0.1474 0.2395", "H": "0.6052 0.1809 0.7598; 0.8073 0.1803 0.7597; 0.2847 0.2650 0.2403; 0.0830 0.2644 0.2402", "Ti": "0.6172 0.5340 0.6950; 0.1179 0.5364 0.6895; 0.4834 0.0749 0.6691; 0.9793 0.0805 0.6688; 0.5493 0.8019 0.5737; 0.0516 0.8022 0.5711; 0.9099 0.3620 0.5478; 0.4118 0.3583 0.5469; 0.4786 0.0869 0.4531; 0.9805 0.0832 0.4522; 0.8390 0.6430 0.4289; 0.3412 0.6432 0.4263; 0.9109 0.3647 0.3312; 0.4068 0.3703 0.3309; 0.7724 0.9089 0.3105; 0.2731 0.9113 0.3050"}}, "run_times": ["a crystal's r²SCAN+rVV10 relaxation in VASP, with steps from PET-MAD, 2 runs (6 atoms): 218 to 370 s each on 8 vCPUs (AMD EPYC, Intel Xeon).", "a search of the faces with the learned potential PET-MAD, 7 runs (24 to 54 atoms): 86 to 369 s each on 16 vCPUs (AMD EPYC, Intel Xeon).", "a film's r²SCAN+rVV10 relaxation in VASP, with steps from PET-MAD, 3 runs (24 to 54 atoms): 481 to 1,026 s each on 16 vCPUs (AMD EPYC, Intel Xeon).", "relaxations with the learned potential PET-MAD, 3 runs (24 to 54 atoms): 19 to 44 s each on 8 vCPUs (AMD EPYC).", "a film's single points in VASP, in r²SCAN+rVV10, r²SCAN, PBEsol and the LDA, with Bader's charges by critic2, 2 runs (24 to 54 atoms): 494 to 1,122 s each on 16 vCPUs (Intel Xeon).", "a film's one-shot HSE06 single point in VASP, after one in r²SCAN+rVV10, 2 runs (24 to 54 atoms): 247 to 1,070 s each on 16 vCPUs (AMD EPYC).", "a crystal's single points in VASP, in r²SCAN+rVV10, r²SCAN, PBEsol and the LDA, with Bader's charges by critic2, 4 runs (6 to 12 atoms): 102 to 302 s each on 8 vCPUs (AMD EPYC, Intel Xeon).", "a crystal's one-shot HSE06 single point in VASP, after one in r²SCAN+rVV10, 4 runs (6 to 12 atoms): 72 to 351 s each on 8 vCPUs (AMD EPYC, Intel Xeon).", "a film's HSE06 single point in VASP, after one in r²SCAN+rVV10 (24 atoms): 4,934 s on 16 vCPUs (AMD EPYC).", "a crystal's HSE06 single point in VASP, after one in r²SCAN+rVV10 (6 atoms): 1,306 s on 16 vCPUs (AMD EPYC).", "a molecule's r²SCAN+rVV10 relaxation in VASP, and its single points in the other functionals (3 atoms): 457 s on 16 vCPUs (AMD EPYC)."]}